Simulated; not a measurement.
{"formula": "AgCuS", "space_group": "Pnma", "property": "self-trapping of a carrier as a small polaron", "of": {"carrier": "hole"}, "method": {"name": "r²SCAN supercell at one k-point, searched from several distortions in PBEsol, with the carrier's self-interaction avoided by taking its energy from an orbital of the distorted, neutral cell and its forces from a run with a twentieth of it", "program": "VASP 6.6.1, with our DFT code for the permittivities", "known_error": "In 34 cases in oxides and halides, of which only three were free holes, it agreed with measurement on whether a carrier traps itself."}, "notes": ["A starting distortion around a single atom was calculated for Cu and S, and for no other element.", "The remaining notes are on the crystal's structure and ground state.", "A measured crystal that otherwise matches it is reported with a distortion to a lower symmetry, which the calculated one lacks.", "r²SCAN puts Cu's and Ag's filled d levels too high, so such a compound's gap is typically 0.6 to 1.1 eV too narrow, and can close."], "structure": {"cell": {"a": 8.156, "b": 3.98, "c": 6.577}, "sites": [["Ag", "4c", 0.0127, 0.25, 0.1787], ["Cu", "4c", 0.24, 0.25, 0.8015], ["S", "4c", 0.2268, 0.25, 0.4519]], "relaxed_in": "r²SCAN", "starting_structure": "a measured one from the Crystallography Open Database"}, "values": {"trapping_energy_eV": 0.0}, "ground_state": {"method": "r²SCAN", "program": "our DFT code", "energy_above_hull_meV_per_atom": 17, "magnetic_order": "none"}, "notes_on_the_results": {"notes": ["The supercell has 48 atoms, and its images lie 10.3 Å apart. In that cell, at one mean-value k-point, away from Γ, VASP relaxed seven starting distortions with PBEsol, in which none bound the hole, and then the likeliest of them with r²SCAN. In r²SCAN, at that k-point, the undistorted cell's highest filled orbital is 66% on Cu, 27% on S and 6% on Ag, counting only what lies within spheres about the atoms.", "No self-trapped hole was found. From the likeliest starting structure it spread too far to count as localised in both functionals, even when the forces that it exerts on the atoms were artificially increased. So the trapping energy is given as 0. A large polaron, wider than the cell, isn't ruled out.", "The remaining notes are on the crystal's structure and ground state.", "The crystal's relaxation began in space group Pmc2_1 with 12 atoms in the primitive cell, and ended within 0.03 Å of the higher symmetry of space group Pnma."]}, "run_times": {"this_property": ["Our DFT code, r²SCAN single point, 2 runs (12 atoms): 11 s (54 k-points) and 27 s (200 k-points) on 4 vCPUs (AMD EPYC).", "Our DFT code, r²SCAN DFPT Γ-point phonons, permittivity and Born charges with their ground state (12 atoms, 200 k-points, further k-points of its own for the field's response): 2.9 min on 16 vCPUs (AMD EPYC)."]}}